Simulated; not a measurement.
{"formula": "MnS2", "space_group": "Pa-3", "property": "the elastic constants, and the bulk, shear and Young's moduli", "method": {"name": "small strains, starting from the crystal as relaxed in AM05", "program": "VASP 6.6.1", "run_in": "AM05", "as_run": ["VASP strained the relaxed crystal, in AM05."], "in_general": "The cell is strained slightly along each independent direction, its atoms are relaxed, and the elastic constants are read from the stresses, in the ground state's own method and magnetic order. The moduli are Hill's means for a dense polycrystal at 0 K. They say how a perfect crystal gives at first, and nothing of when it yields or breaks. Our DFT code, VASP or ABINIT gives the forces and stresses, and our own scripts fit the constants to them. Outside our DFT code they also relax the atoms, and they correct VASP's stress for its cutoff.", "caveats": ["The ground state's runs didn't search the filling of the open d or f shell, so a state of lower energy, perhaps with a gap, may have been missed."]}, "notes": ["VASP strained the relaxed crystal, in AM05."], "values": {"bulk_modulus_in_GPa": 162, "shear_modulus_in_GPa": 106, "Young's_modulus_in_GPa": 260}, "structure": {"cell": {"a": 5.427}, "sites": [["Mn", "4a", 0, 0, 0], ["S", "8c", 0.3801, 0.3801, 0.3801]], "relaxed_in": "AM05", "starting_structure": "a measured one from the Crystallography Open Database"}, "notes_on_the_results": {"notes": ["Elastic constants in GPa (atoms relaxed under strains of about 2%): C₁₁ = 383, C₁₂ = 51.6, C₄₄ = 77.4.", "A polycrystal, by Hill's mean: bulk modulus 162 GPa, shear modulus 106 GPa, Young's modulus 260 GPa, Poisson's ratio 0.23."]}, "run_times": {"this_calculation": ["The learned potential PET-OMat, finite-difference Hessian to precondition DFT's relaxation, 3 runs (12 atoms): 7 s each on 4 vCPUs (Intel Xeon), summing to 21 s.", "VASP, AM05 relaxation in a fixed cell for the elastic constants, 3 runs (12 atoms, 11×11×11 k-mesh, spin-polarised): from 5.0 min (2 steps) to 72 min (3 steps) on 16 vCPUs (AMD EPYC), summing to 2.2 h.", "Together these used 35 vCPU-hours."]}}